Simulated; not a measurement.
{"formula": "CsRb3I4", "space_group": "Pm-3m", "property": "relaxed structure and formation energy", "method": {"name": "r²SCAN+rVV10", "program": "our DFT code"}, "notes": ["A learned potential took the relaxation's first steps, and DFT finished it. No distortion of lower symmetry was looked for, except any that an order of spins or orbitals brings, so the crystal may be unstable against one.", "The values with spin–orbit coupling rest on a further run, with no atom moved. All the others leave it out. In our tests on six compounds, our DFT code and VASP differed by 0.01 eV per atom on average in the coupling's effect on the formation energy.", "The hull is built from a list of measured and predicted phases of these elements, in the same method. Most of those were relaxed by a learned potential and then loosely by DFT, which in a few left the potential's cell as it was.", "A label such as I1 counts that element's sites, in the structure's order.", "The formation energy is relative to bcc Cs, bcc Rb and solid I₂.", "The gap of a halide in r²SCAN+rVV10 is typically 25 to 35% too narrow, by our tests.", "With spin–orbit coupling a gap in r²SCAN+rVV10 is usually too narrow, so it needn't be nearer the real one than the gap without."], "values": {"formation_energy_eV_per_atom": -1.715, "energy_above_hull_meV_per_atom": 18, "cohesive_energy_eV_per_atom": 2.85, "band_gap_eV": 4.35, "gap_is_direct": true, "least_direct_gap_eV": 4.35, "density_g_per_cm3": 3.66, "volume_Å3_per_atom": 50.93, "magnetic_order": "none", "formation_energy_with_spin_orbit_eV_per_atom": -1.701, "band_gap_with_spin_orbit_eV": 4.05, "least_direct_gap_with_spin_orbit_eV": 4.05, "dimensions_of_bonding": 3, "is_polar": false, "nearest_neighbours_Å": {"Cs–I": 3.71, "Rb–I": 3.71}, "neighbours": {"Cs": "6 I at 3.71 Å [CsI₆ octahedron]", "Rb": "6 I at 3.71 Å [RbI₆ octahedron]", "I1": "6 Rb at 3.71 Å", "I2": "2 Cs at 3.71 Å and 4 Rb at 3.71 Å"}, "lowest_mixture_of_other_formulas": [{"formula": "RbI", "space_group": "Fm-3m", "share_of_atoms": 0.75, "formation_energy_eV_per_atom": -1.71, "structure_is_from": "the Materials Project"}, {"formula": "CsI", "space_group": "Pm-3m", "share_of_atoms": 0.25, "formation_energy_eV_per_atom": -1.802, "structure_is_from": "the Materials Project"}], "energy_above_that_mixture_meV_per_atom": 18}, "structure": {"cell": {"a": 7.413}, "sites": [["Cs", "1a", 0, 0, 0], ["Rb", "3c", 0, 0.5, 0.5], ["I", "1b", 0.5, 0.5, 0.5], ["I", "3d", 0.5, 0, 0]], "relaxed_in": "r²SCAN+rVV10", "before_relaxation": {"source": "a calculated one from the Alexandria database", "space_group": "Pm-3m", "cell": {"a": 7.566}, "sites": [["Cs", "1a", 0, 0, 0], ["Rb", "3c", 0, 0.5, 0.5], ["I", "1b", 0.5, 0.5, 0.5], ["I", "3d", 0.5, 0, 0]]}}, "notes_on_the_results": {"notes": ["Another structure of this formula, one from Alexandria in space group Cmmm, lies 4 meV per atom below the crystal, which counts as a tie, and its volume is about 2% larger.", "No moments survive from a start with parallel spins.", "The band gap is direct, at Γ."], "on_the_method": {"known_error": "On compounds with a large volume per atom in our tests, it missed measured formation enthalpies by 0.06 eV per atom and volumes by 1.7% on average. Its competing phases and elements may have used any of our builds. Put on one zero, their energies agreed within 0.13 meV per atom in nine of ten, but about one magnetic run in fifty ended in another state."}}, "run_times": {"relaxation_and_ground_state": ["The learned potential PET-MAD, first guess at the structure, which DFT may not use (8 atoms): 14 s on 4 vCPUs (Intel Xeon).", "Our DFT code, r²SCAN+rVV10 single point, 2 runs (8 atoms, 3×3×3 k-mesh): 4 s and 6 s (spin-polarised) on 4 vCPUs (AMD EPYC).", "Our DFT code, r²SCAN+rVV10 relaxation (8 atoms, 3×3×3 k-mesh, 5 steps): 15 s on 4 vCPUs (Intel Xeon).", "Our DFT code, r²SCAN+rVV10 relaxation (8 atoms, 5×5×5 k-mesh, 3 steps): 6 s on 16 vCPUs (Intel Xeon).", "Our DFT code, r²SCAN+rVV10 single point with band energies, 2 runs (8 atoms, 3×3×3 k-mesh): 5 s (bands at 14 k-points) and 9 s (bands at 2 k-points) on 4 vCPUs.", "Our DFT code, r²SCAN+rVV10+SOC single point with band energies, 2 runs (8 atoms, 3×3×3 k-mesh): 7 s (bands at 6 k-points) and 8 s (with a search for the band edges over many further k-points) on 16 vCPUs (Intel Xeon).", "Together these used 9.1 vCPU-minutes."]}}